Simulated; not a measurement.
{"formula": "Mg2CrO4", "space_group": "C2/c", "property": "band gap", "method": {"name": "HSE06, without phonons or spin–orbit coupling", "program": "dft", "known_error": "In our tests on 44 magnetic insulators of 3d metals, HSE06 missed the measured gap, mostly an edge of absorption, by 0.7 eV on average, and was usually too wide."}, "notes": ["The least direct gap is taken within one spin.", "HSE06's band edges were sought on its k-mesh, at points where the ground state's bands lie at or near their edges, and where its own levels pointed to a narrower gap. So a place that symmetry doesn't fix is usually taken from those bands, and is only rough.", "Coordinates of k are in the reciprocal axes of the conventional cell.", "The remaining notes are on the crystal's structure and ground state.", "r²SCAN+U can choose the wrong magnetic order, or give one to a crystal that really has none.", "With a U, an order of the d orbitals can distort a crystal far more than it really does."], "structure": {"cell": {"a": 8.276, "b": 8.337, "c": 5.885, "beta": 134.48}, "sites": [["Mg", "4a", 0, 0, 0], ["Mg", "4e", 0, 0.3857, 0.25], ["Cr", "4c", 0.25, 0.25, 0], ["O", "8f", 0.0038, 0.2485, 0.9756], ["O", "8f", 0.2365, 0.0259, 0.9825]], "relaxed_in": "r²SCAN+U (U = 1 eV on Cr)", "starting_structure": "a calculated one from the Alexandria database"}, "values": {"band_gap_eV": 2.39, "gap_type": "indirect", "valence_top_at": "near k = (0, 0.5, 0)", "conduction_bottom_at": "near k = (0.17, 0, −0.58)", "least_direct_gap_eV": 2.52, "least_direct_gap_at": "zone-boundary point k = (0, 1, 0)", "sizes_of_the_largest_moments_within_atomic_spheres_μB": {"Cr": 1.71}}, "ground_state": {"method": "r²SCAN+U", "program": "dft", "energy_above_hull_meV_per_atom": 55, "band_gap_eV": 0.65, "magnetic_order": "ferromagnetic"}, "notes_on_the_results": {"notes": ["Both edges belong to the majority spin.", "The remaining notes are on the crystal's structure and ground state.", "The crystal's structure is within 0.1 Å of space group Imma.", "The crystal's relaxation began in space group Imma with 14 atoms in the primitive cell, and didn't keep that symmetry."]}, "run_times": {"this_property": ["HSE06 single point with band energies (14 atoms, 48 k-points, bands at 5 k-points, spin-polarised): 45 s on 16 vCPUs (AMD EPYC)."]}}